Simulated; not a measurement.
{"formula": "Mg2CdZnS4", "space_group": "I-42m", "property": "effective masses", "method": {"name": "r²SCAN without spin–orbit coupling or phonons, as the bare bands' conductivity masses, averaged over each edge's carriers at 300 K", "program": "The DFT code and BoltzTraP2 26.3.1", "known_error": "In our tests against HSE06 with spin–orbit coupling, r²SCAN's mean masses were 8% off for the electrons of 12 semiconductors and 13% off for the holes of nine, which were mostly too light."}, "notes": ["A carrier's mass is the harmonic mean over directions.", "The distance to the next band is the least at one k-point, among the states within 0.1 eV of the edge.", "Spin–orbit coupling splits a degenerate valence top, and can make the holes' density-of-states mass lighter.", "The remaining notes are on the crystal's structure and ground state.", "The gap in r²SCAN is typically 20 to 30% too narrow, by our tests."], "values": {"electron_mass_mₑ": 0.25, "electron_masses_by_direction_mₑ": {"in the ab plane": 0.24, "along c": 0.26}, "electron_density_of_states_mass_mₑ": 0.24, "effective_density_of_conduction_states_at_300_K_per_cm3": 2.9e+18, "conduction_bottom_at": "Γ", "distance_to_the_next_conduction_band_eV": 1.09, "hole_mass_mₑ": 1.2, "hole_masses_by_direction_mₑ": {"in the ab plane": 1.1, "along c": 1.3}, "hole_density_of_states_mass_mₑ": 2.8, "effective_density_of_valence_states_at_300_K_per_cm3": 1.1e+20, "valence_top_at": "Γ", "distance_to_the_next_valence_band_eV": 0.0}, "structure": {"cell": {"a": 5.669, "c": 11.186}, "sites": [["Mg", "4d", 0, 0.5, 0.25], ["Cd", "2a", 0, 0, 0], ["Zn", "2b", 0, 0, 0.5], ["S", "8i", 0.2347, 0.2347, 0.3748]], "relaxed_in": "r²SCAN", "starting_structure": "a calculated one from the Alexandria database"}, "ground_state": {"method": "r²SCAN", "program": "dft", "energy_above_hull_meV_per_atom": 22, "magnetic_order": "none"}, "notes_on_the_results": {"notes": ["Two bands meet at the valence top."]}, "run_times": {"this_property": ["r²SCAN single point with band energies, 2 runs (8 atoms, 75 k-points): 9 s (bands at 38 k-points) and 24 s (bands at 161 k-points) on 4 vCPUs (AMD EPYC).", "r²SCAN single point with band energies, 4 runs (8 atoms, 75 k-points): from 9 s (bands at 188 k-points) to 13 s (bands at 320 k-points) on 16 vCPUs (AMD EPYC), summing to 44 s.", "BoltzTraP2, band interpolation and Boltzmann transport (8 atoms, 4 bands, 620 irreducible k-points): 24 s on 4 vCPUs (AMD EPYC).", "Together these used 16 vCPU-minutes."]}}